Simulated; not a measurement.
{"formula": "MnGaBr2F", "space_group": "P4/mmm", "property": "relaxed structure and formation energy", "method": {"name": "r²SCAN+U (U = 1.7 eV on Mn)", "program": "dft", "known_error": "On oxides and halides with a U in our tests, it missed measured formation enthalpies by 0.03 eV per atom and volumes by 1% on average. Its competing phases and elements may have used any of our builds. Put on one zero, their energies agreed within 0.13 meV per atom in nine of ten, but about one magnetic run in fifty ended in another state."}, "notes": ["A learned potential took the relaxation's first steps, and DFT finished it. No distortion of lower symmetry was looked for, except any that an order of spins or orbitals brings, so the crystal may be unstable against one.", "The hull is built from a list of measured and predicted phases of these elements, in the same method. Most of those were relaxed by a learned potential and then loosely by DFT, which in a few left the potential's cell as it was.", "The energies of the metals with a U, and of O₂, F₂ and Cl₂, each have a shift that is fitted to measured formation enthalpies.", "In our tests on fluorides of Cr and Co, the method favoured the metal's higher valence by about 0.2 eV per metal atom, which bears on the energy above the hull.", "Our list of phases has no other structure of this formula, so none was compared.", "Its gap is called direct or indirect in the zone of the magnetic cell, which is twice as large as the crystal's primitive cell and folds its bands.", "In our tests on five chlorides and bromides, the gap in r²SCAN with a U was up to 1.5 eV too narrow. We have tested no fluoride, whose gap may be several eV too narrow.", "r²SCAN+U can choose the wrong magnetic order, or give one to a crystal that really has none."], "values": {"formation_energy_eV_per_atom": -1.414, "energy_above_hull_meV_per_atom": 128, "band_gap_eV": 2.2, "gap_is_direct": true, "least_direct_gap_eV": 2.2, "density_g_per_cm3": 4.27, "volume_Å3_per_atom": 23.6, "magnetic_order": "antiferromagnetic", "kind_of_order_is_decided_in_this_method": true, "net_moment_μB_per_formula_unit": 0.0, "dimensions_of_bonding": 3, "is_polar": false, "nearest_neighbours_Å": {"Mn–F": 2.0, "Mn–Br": 2.72, "Ga–Br": 3.37}, "neighbours": {"Mn": "2 F at 2.00 Å (180° apart) and 4 Br at 2.72 Å [MnF₂Br₄ octahedron]", "Ga": "8 Br at 3.37 Å [GaBr₈ cube]", "Br": "2 Mn at 2.72 Å (180° apart) and 4 Ga at 3.37 Å", "F": "2 Mn at 2.00 Å (180° apart)"}, "shortest_distances_of_other_pairs_Å": {"Mn–Mn": 3.99, "Ga–Ga": 3.99}, "lowest_mixture_of_other_formulas": [{"formula": "MnBr2", "space_group": "R-3m", "share_of_atoms": 0.6, "formation_energy_eV_per_atom": -1.272, "structure_is_from": "the Materials Project"}, {"formula": "GaF3", "space_group": "R-3c", "share_of_atoms": 0.267, "formation_energy_eV_per_atom": -2.918, "structure_is_from": "the Materials Project"}, {"formula": "Ga", "share_of_atoms": 0.133}], "energy_above_that_mixture_meV_per_atom": 128}, "structure": {"cell": {"a": 5.437, "c": 3.992}, "sites": [["Mn", "1a", 0, 0, 0], ["Ga", "1d", 0.5, 0.5, 0.5], ["Br", "2f", 0, 0.5, 0], ["F", "1b", 0, 0, 0.5]], "relaxed_in": "r²SCAN+U (U = 1.7 eV on Mn)", "before_relaxation": {"source": "a calculated one from the Alexandria database", "space_group": "P4/mmm", "cell": {"a": 5.5, "c": 4.063}, "sites": [["Mn", "1a", 0, 0, 0], ["Ga", "1d", 0.5, 0.5, 0.5], ["Br", "2f", 0, 0.5, 0], ["F", "1b", 0, 0, 0.5]]}}, "notes_on_the_results": {"notes": ["Through its 4 Br and 2 F, Mn shares edges with 8 Ga, and corners with 6 Mn (Mn–F/Br–Mn 180°). Through its 8 Br, Ga shares faces with 2 Ga, edges with 8 Mn and 4 Ga, and corners with 8 Ga.", "The formation energy is relative to Mn's fitted energy, α-Ga, solid Br₂ and F₂'s fitted energy.", "Occupations of the d shells' natural orbitals, out of 1 for each spin, with U = 1.7 eV on Mn: Mn, majority 1.00 × 3, 0.99, 0.97 and minority 0.10, 0.08, 0.03 × 2, 0.02."]}, "run_times": {"relaxation_and_ground_state": ["The learned potential PET-OMat, first guess at the structure, which DFT may not use (5 atoms): 5 s on 4 vCPUs (AMD EPYC).", "r²SCAN+U single point, 10 runs (spin-polarised): from 4 s (5 atoms, 72 k-points) to 8 s (10 atoms, 54 k-points, light settings) on 4 vCPUs (AMD EPYC), summing to 64 s.", "r²SCAN+U relaxation, 2 runs (5 atoms, spin-polarised): 11 s (72 k-points, 6 steps) and 16 s (300 k-points, 4 steps) on 4 vCPUs (AMD EPYC).", "r²SCAN+U relaxation (10 atoms, 192 k-points, spin-polarised, 4 steps): 17 s on 16 vCPUs (Intel Xeon).", "r²SCAN+U single point with band energies (10 atoms, 192 k-points, bands at 34 k-points, spin-polarised): 6 s on 16 vCPUs (AMD EPYC).", "r²SCAN+U single point with band energies (10 atoms, 192 k-points, bands at 3 k-points, spin-polarised): 10 s on 4 vCPUs (AMD EPYC).", "Together these used 13 vCPU-minutes."]}}